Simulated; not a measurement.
{"material": "amorphous Zr₄₃Mg₂₃Ta₂₂Si₁₂ oxide", "family": "amorphous high-κ oxides", "design": {"base": "Zr", "second": "Mg", "second_percent": 23, "third": "Si", "third_percent": 12, "fourth": "Ta", "fourth_percent": 22, "nitrogen": 0}, "nominal_atomic_percent": {"Mg": 7.99, "O": 65.28, "Si": 4.17, "Ta": 7.64, "Zr": 14.93}, "method": "The learned potential PET-MAD-S 1.6 cooled 6 melts of about 100 atoms (starting temperature 3400 to 3900 K) at 74 to 87 K/ps, with its pressure corrected to DFT's, to 45% of their starting temperature, and then to 300 K in a few ps. r²SCAN+rVV10 then relaxed each glass's atoms and volume at 0 K. Springs kept the hot anions from pairing. So fast a quench leaves more disorder than a real glass has, and the composition may really crystallise or unmix. VASP then calculated the cells in r²SCAN+rVV10 at one k-point, without spin. A cell counts as relaxed if no force is over 0.15 eV/Å. A learned potential proposes how the ions follow a strain or a field, and directions in which it slides are pinned. That can leave one cell's modulus a fifth too high. The moduli are Voigt's averages, an upper bound. Neighbours are counted within 1.32 times the cation's usual distance to its three nearest anions, and their means are over the cations. The mean bond length averages each kind of bond's median. The formation energy is from the elements' crystals and molecules, whose runs had their own cutoff and k-meshes, with no correction. The electrons' responses are plain r²SCAN's. The spectrum is of independent electrons on a finer mesh, with the empty bands raised by HSE06's shift. Tauc's line is fitted where α is 30,000 to 200,000 per cm, and no gap is given where it ends well below the cells' lowest transitions. The index is at 633 nm, from ε∞ in a finite field, with that spectrum's dispersion.", "check_against_measurements": {"summary": "Against measurements on dense films and bulk glasses of oxides and oxynitrides, this method's mean error, and its root-mean-square error in a change, were: density 1% low and 5% (45 cases); Young's modulus 18% low and 21% (29 cases); index 1% high and 3% (34 cases); dielectric constant κ 3% low and 37% (76 cases); Tauc gap 13% low and 23% (31 cases, and 1 with no value). Over amorphous materials of all sorts, they were 1% high and 2% for 50 bond lengths, and 1% high and 13% for 53 coordination numbers. No formation energy or thermal conductivity was compared.", "properties": {"density": {"bar": "met", "least_change_taken_as_resolved": "12%"}, "Young's modulus": {"bar": "missed, with an error in a change of 21% (23% among films), against a bar of 11% and 64% for predicting no change", "least_change_taken_as_resolved": "26%"}, "refractive index": {"bar": "missed, with an error in a change of 4.1% among films, against a bar of 3.5% and 19% for predicting no change", "least_change_taken_as_resolved": "7%"}, "dielectric constant κ": {"bar": "missed, with an error in a change of 37% (45% among films), against a bar of 15% and 90% for predicting no change", "least_change_taken_as_resolved": "57%"}, "Tauc gap": {"bar": "missed, with an error in a change of 23%, against a bar of 9% and 39% for predicting no change", "least_change_taken_as_resolved": "26%"}, "mean bond length": {"bar": "missed, with an error in a change of 2.7% among films, against a bar of 2% and 22% for predicting no change", "least_change_taken_as_resolved": "4%"}, "mean coordination number": {"bar": "missed, with an error in a change of 13% (15% among films), against a bar of 10% and 69% for predicting no change", "least_change_taken_as_resolved": "17%"}}}, "known_limit": "In the comparison with measurements, five of nine films with much La or Zr had a calculated κ of 1.6 to 1.8 times the measured one, though two of LaLuO₃ had a third too little. So a rise in κ that comes from adding either may not be real.", "density_g_per_cm3": {"mean": 5.556, "standard_error": 0.082, "cells": 6}, "youngs_modulus_gpa": {"mean": 116.091, "standard_error": 7.577, "cells": 6}, "refractive_index": {"mean": 2.027, "standard_error": 0.014, "cells": 4}, "static_dielectric_constant": {"mean": 18.294, "standard_error": 1.36, "cells": 4}, "tauc_gap_ev": {"mean": 5.036, "standard_error": 0.052, "cells": 4}, "mean_coordination": {"mean": 5.751, "standard_error": 0.065, "cells": 6}, "mean_bond_length_angstrom": {"mean": 2.041, "standard_error": 0.004, "cells": 6}, "formation_energy_ev_per_atom": {"mean": -3.296, "standard_error": 0.006, "cells": 6}, "reuss_lower_bound_on_youngs_modulus_gpa": 93.565, "neighbours": {"Mg": {"O": {"number": 5.208, "median_distance_angstrom": 2.046}}, "O": {"Mg": {"number": 0.636, "median_distance_angstrom": 2.046}, "Si": {"number": 0.254, "median_distance_angstrom": 1.632}, "Ta": {"number": 0.692, "median_distance_angstrom": 1.992}, "Zr": {"number": 1.476, "median_distance_angstrom": 2.133}}, "Si": {"O": {"number": 4.0, "median_distance_angstrom": 1.632}}, "Ta": {"O": {"number": 5.913, "median_distance_angstrom": 1.992}}, "Zr": {"O": {"number": 6.444, "median_distance_angstrom": 2.133}}}, "spectrum": {"note": "Near and below the gap it includes the defect states that so fast a quench leaves.", "photon_energy_ev": [4.0, 4.5, 5.0, 5.5, 6.0, 6.5, 7.0, 7.5, 8.0], "epsilon_2": [0.0, 0.0, 0.031, 0.39, 1.49, 3.104, 4.22, 4.638, 4.711]}, "notes_on_the_results": {"remarks": ["HSE06's highest filled and lowest empty levels at Γ, which may be a defect's, lie 4.88, 4.94, 4.79, 4.79 eV apart in the cells. It puts the six levels on each side of the gap 1.12 eV further apart, on average, than r²SCAN does.", "Tauc's line is fitted to the cells' mean r²SCAN spectrum of independent electrons, raised by that much, where α is 30,000 to 200,000 cm⁻¹. α first reaches 10,000 cm⁻¹ at 5.15 eV and 100,000 cm⁻¹ at 5.80 eV.", "The cells' own indices are 2.022, 2.047, 2.050, 1.987, and those cells' mean density is 5.539 g/cm³."]}, "run_times": ["melt and quench on the learned potential PET-MAD-S 1.6 (with VASP's single points, to correct its pressure), 6 runs (97 to 101 atoms): 3,779 to 7,239 s each on 4 vCPUs (AMD EPYC, Intel Xeon).", "r²SCAN+rVV10 relaxation in VASP, 6 runs (97 to 101 atoms): 280 to 1,370 s each on 16 vCPUs (AMD EPYC, Intel Xeon).", "r²SCAN response to a field in VASP, 4 runs (97 to 101 atoms): 1,661 to 2,214 s each on 16 vCPUs (AMD EPYC).", "r²SCAN+rVV10 force constants in VASP, 4 runs (97 to 101 atoms): 488 to 745 s each on 16 vCPUs (AMD EPYC).", "r²SCAN+rVV10 elastic constants in VASP, 6 runs (97 to 101 atoms): 810 to 3,248 s each on 16 vCPUs (AMD EPYC).", "HSE06 levels in VASP, 4 runs (97 to 101 atoms): 220 to 297 s each on 16 vCPUs (AMD EPYC).", "r²SCAN optical spectrum in VASP, 4 runs (97 to 101 atoms): 513 to 915 s each on 16 vCPUs (AMD EPYC, Intel Xeon)."]}